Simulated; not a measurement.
{"formula": "Ga2CrSbO8", "space_group": "Cmmm", "property": "electric field gradients and quadrupole couplings", "method": {"name": "r²SCAN+U (U = 1 eV on Cr)", "program": "dft", "known_error": "In our tests on 74 crystals, none a known magnet or with a U, 83 quadrupole couplings lay typically 10% from the measured ones, but small ones can be far off, and in four salts with nearly degenerate d orbitals Fe's Mössbauer splittings were mostly 1.6 to 3 times too large."}, "notes": ["The gradients are for atoms at rest. Vzz is the tensor's principal value of largest size. A coupling is the size of eQVzz/h, for the isotope's tabulated quadrupole moment Q (Stone, IAEA, INDC(NDS)-0833, 2021). A site's number counts its element's sites in the structure's order.", "Spin–orbit coupling is left out, which can move the gradients at and beside Sb. In our tests it moved some heavy elements' by next to nothing, and Bi's in Bi₂Se₃ by over half.", "The gradients are those of the magnetic state, whose order, uneven filling of the orbitals or slight distortion can give a site a gradient or an asymmetry that the structure's symmetry forbids. Where it makes a site's atoms differ, the largest is given. An NQR line leaves out the hyperfine field of that order, which would split it.", "The remaining notes are on the crystal's structure and ground state.", "r²SCAN+U can choose the wrong magnetic order, or give one to a crystal that really has none."], "caution": "Some of these results are doubtful; see the notes after them.", "structure": {"cell": {"a": 6.294, "b": 6.465, "c": 5.997}, "sites": [["Ga", "4k", 0, 0, 0.2461], ["Cr", "2b", 0.5, 0, 0], ["Sb", "2c", 0.5, 0, 0.5], ["O", "4g", 0.2104, 0, 0], ["O", "4h", 0.1927, 0, 0.5], ["O", "8n", 0, 0.3068, 0.2389]], "relaxed_in": "r²SCAN+U (U = 1 eV on Cr)", "starting_structure": "a calculated one from the Alexandria database"}, "values": {"sites": {"Ga": {"Vzz_1e21_V_per_m2": -1.92, "asymmetry": 0.19, "isotope": "69Ga", "quadrupole_coupling_size_MHz": 7.95, "highest_NQR_line_MHz": 4.0}, "Cr": {"Vzz_1e21_V_per_m2": 3.46, "asymmetry": 0.08, "isotope": "53Cr", "quadrupole_coupling_size_MHz": 12.6, "highest_NQR_line_MHz": 6.28}, "Sb": {"Vzz_1e21_V_per_m2": 10.3, "asymmetry": 0.94, "Vzz_axis": "along b", "isotope": "121Sb", "quadrupole_coupling_size_MHz": 135, "highest_NQR_line_MHz": 36.1}, "O1": {"Vzz_1e21_V_per_m2": -4.34, "asymmetry": 0.82, "isotope": "17O", "quadrupole_coupling_size_MHz": 2.69, "highest_NQR_line_MHz": 0.732}, "O2": {"Vzz_1e21_V_per_m2": -10.1, "asymmetry": 0.63, "isotope": "17O", "quadrupole_coupling_size_MHz": 6.26, "highest_NQR_line_MHz": 1.76}, "O3": {"Vzz_1e21_V_per_m2": -8.58, "asymmetry": 0.32, "isotope": "17O", "quadrupole_coupling_size_MHz": 5.31, "highest_NQR_line_MHz": 1.56}}}, "ground_state": {"method": "r²SCAN+U", "program": "dft", "energy_above_hull_meV_per_atom": 70, "magnetic_order": "antiferromagnetic"}, "notes_on_the_results": {"notes": ["By Löwdin's projections, Sb's p orbital along the axis of Vzz holds 0.56 electrons, and the two across it 0.58 each on average. These counts move charge from anions to cations, so they compare only between sites with like neighbours, and to about 0.03 electron. In our tests an imbalance of under 0.2 electron followed the gradient poorly.", "Where the asymmetry is near 1, Vzz's sign and axis say little.", "The remaining notes are on the crystal's structure and ground state.", "The electrons with a U may settle in several states, and this is the lowest that a search found in this cell.", "In our tests on oxides of tetravalent or pentavalent Cr, so narrow a gap in r²SCAN with a U was typically a quarter of HSE06's. So it may be several times too narrow, though the only one that we could set against measurement was too wide."]}, "run_times": {"this_property": ["r²SCAN+U single point with electric field gradients (24 atoms, 384 k-points, spin-polarised): 28 s on 16 vCPUs (AMD EPYC).", "r²SCAN+U single point (24 atoms, 384 k-points, spin-polarised): 37 s on 16 vCPUs (AMD EPYC).", "Together these used 17 vCPU-minutes."]}}